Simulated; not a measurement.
{"formula": "La2SiO5", "space_group": "P2_1/c", "property": "core-level shift in X-ray photoemission", "of": {"line": "Si 2p", "reference": "silicon, in space group 227"}, "method": {"name": "r²SCAN without spin–orbit coupling, with a core electron taken out of one atom in a supercell of 64 atoms, and the valence electrons relaxed (ΔSCF). Our own script subtracts the reference crystal's result", "program": "VASP 6.6.1, with our DFT code and pydefect 0.10.1 for a charged supercell's images", "known_error": "In our tests on 16 lines of oxides with a gap, 11 shifts were 0.4 to 1.5 eV above the measured ones, by 1.1 on average, and the others, which were Ti's and those of the narrow-gap Bi₂O₂Se, were up to 0.8 below them."}, "notes": ["The hole leaves the supercell charged. The screening part includes a correction of +0.58 eV for its periodic images, with the electrons' permittivity of 3.6 to 3.7 that our DFT code gives in r²SCAN.", "Where Si is bonded to oxygen or fluorine, as here, its line is less sure than usual. In our tests on oxides, a second code's shifts differed from VASP's by 0.3 to 0.5 eV.", "Counted from the valence band's top, as the known error's measurements of such crystals are too, a shift tells as much of that top as of the atom's charge. Counted from the Fermi level, as most spectra are, the line would lie higher by up to that top's real distance from the conduction band. The top is r²SCAN's, whose error differs between kinds of state, so a small shift between two crystals with unlike tops may be the functional's.", "The reference is counted from its valence band's top, so the shift is higher than it would be from its Fermi level, by up to its gap. The reference's hole is corrected for its periodic images, and that is subtracted with it.", "A positive shift is a higher binding energy than the reference's. The initial-state part is from the level's depth in the ground state, and the screening part is positive where the hole is screened less well than in the reference. Satellites, vibrations and surfaces are left out.", "The level's depth is from the crystal's own cell, and the screening part from two runs of the supercell with the same settings, with the hole and without. There the hole's atom is a species of its own, and the others may have softer PAW files.", "The reference was calculated at its measured structure.", "The remaining notes are on the crystal's structure and ground state.", "The gap in r²SCAN is typically 20 to 30% too narrow, by our tests."], "caution": "The crystal's structure or ground state is in some doubt; see the notes after the results.", "structure": {"cell": {"a": 9.307, "b": 7.591, "c": 7.023, "beta": 108.86}, "sites": [["La", "4e", 0.0106, 0.125, 0.233], ["La", "4e", 0.3895, 0.1566, 0.0947], ["Si", "4e", 0.299, 0.5755, 0.0421], ["O", "4e", 0.112, 0.1269, 0.9531], ["O", "4e", 0.1207, 0.6313, 0.9944], ["O", "4e", 0.2916, 0.0725, 0.3674], ["O", "4e", 0.3656, 0.0372, 0.7515], ["O", "4e", 0.4087, 0.7412, 0.0529]], "relaxed_in": "r²SCAN", "starting_structure": "a calculated one from the Materials Project"}, "values": {"binding_energy_from_the_valence_band_top_eV": 98.9, "binding_energy_shift_eV": 0.11, "initial_state_part_eV": -1.86, "screening_part_eV": 1.97, "counted_from": "the valence band's top", "reference_counted_from": "the valence band's top"}, "ground_state": {"method": "r²SCAN", "program": "our DFT code", "energy_above_hull_meV_per_atom": 0, "magnetic_order": "none"}, "notes_on_the_results": {"notes": ["The remaining notes are on the crystal's structure and ground state.", "Learned potentials relaxed some other structures of this formula and put them higher, and DFT didn't calculate them, so one may still be lower."]}, "run_times": {"this_property": ["Our DFT code, r²SCAN DFPT permittivity and Born charges with their ground state (32 atoms, 24 k-points, further k-points of its own for the field's response): 19 s on 16 vCPUs (AMD EPYC).", "Our DFT code, r²SCAN DFPT permittivity and Born charges with their ground state (2 atoms, 9×9×9 k-mesh, 9×9×9 k-mesh for the density and further k-points of its own for the field's response): 3 s on 4 vCPUs (AMD EPYC).", "pydefect, image-charge correction, 2 runs: 2 s each on 4 vCPUs (AMD EPYC).", "Its runs, timed or not, include those on its reference."]}}